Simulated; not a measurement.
{"formula": "CuSbS2", "space_group": "Pnma", "property": "spin–orbit splittings at the band edges", "method": {"name": "r²SCAN with spin–orbit coupling", "program": "dft", "known_error": "In our tests on 11 semiconductors with no atom heavier than tellurium, r²SCAN's split-off energies were typically 5% under the measured ones (in Carrier and Wei, arXiv:cond-mat/0403409), while its gaps are usually too narrow, and its spin splittings have had only one test against measurement (Sakano et al., arXiv:1205.3005)."}, "notes": ["The bands, and so the gap, were made self-consistent with spin–orbit coupling, with no atom moved.", "The crystal has an inversion, which with time reversal keeps every level twofold, so no band's spins are split.", "Coordinates of k are in the reciprocal axes of the conventional cell.", "The remaining notes are on the crystal's structure and ground state.", "r²SCAN+rVV10 puts Cu's and Ag's filled d levels too high, so such a compound's gap is typically 0.6 to 1.1 eV too narrow, and can close."], "caution": "The crystal's structure or ground state is in some doubt; see the notes after the results.", "values": {"r²SCAN_gap_without_the_coupling_eV": 1.0, "r²SCAN_gap_with_the_coupling_eV": 0.99, "valence_top_at": "Γ", "conduction_bottom_at": "near k = (0.5, 0.47, 0.5)", "valence_spin_splitting_meV": 0, "valence_spin_splitting_coefficient_α_eV_Å": 0, "conduction_spin_splitting_meV": 0, "conduction_spin_splitting_coefficient_α_eV_Å": 0}, "measured": ["Measured: band gap 1.5 eV (direct, p-type).", "Measured: band gap 1.5 eV (approximate).", "Measured: optical gap 1.4 eV (taken as an indirect edge, at an unstated temperature, by diffuse reflectance, on a powder)."], "structure": {"cell": {"a": 6.045, "b": 3.772, "c": 14.41}, "sites": [["Cu", "4c", 0.2458, 0.25, 0.1736], ["Sb", "4c", 0.2738, 0.25, 0.9364], ["S", "4c", 0.1216, 0.25, 0.3224], ["S", "4c", 0.378, 0.25, 0.5986]], "relaxed_in": "r²SCAN+rVV10", "starting_structure": "a measured one from the Crystallography Open Database"}, "ground_state": {"method": "r²SCAN+rVV10", "program": "dft", "energy_above_hull_meV_per_atom": 2, "magnetic_order": "none"}, "notes_on_the_results": {"notes": ["Without the coupling, neither edge is a threefold level that lies clear of the other bands, so no split-off energy is given.", "The remaining notes are on the crystal's structure and ground state.", "Learned potentials relaxed some other structures of this formula and put them higher, and DFT didn't calculate them, so one may still be lower."]}, "run_times": {"this_property": ["r²SCAN single point, 2 runs (16 atoms): 13 s (30 k-points) and 25 s (120 k-points) on 4 vCPUs (Intel Xeon).", "r²SCAN single point with band energies (16 atoms, 30 k-points, bands at 56 k-points): 8 s on 16 vCPUs (AMD EPYC).", "r²SCAN single point with band energies, 4 runs (16 atoms, 30 k-points): from 12 s (bands at 15 k-points) to 23 s (bands at 29 k-points) on 4 vCPUs, summing to 74 s.", "r²SCAN+SOC single point with band energies (16 atoms, 30 k-points, with a search for the band edges over many further k-points): 20 s on 16 vCPUs (AMD EPYC).", "Together these used 15 vCPU-minutes."]}}